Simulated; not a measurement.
{"formula": "Ag3Au4In2", "space_group": "C2/m", "property": "optical response and colour of a metal", "method": {"name": "r²SCAN", "program": "dft", "known_error": "In our tests on 21 metals, its reflectance near 633 nm missed the measured one by 4 percentage points in the median, but by 19 to 28 in copper, TiN and AuAl₂, and in an earlier test by 38 in VN."}, "notes": ["The spectrum is that of independent particles, without local fields or spin–orbit coupling. The free electrons' damping isn't calculated, but taken as 0.1 eV. The transitions between bands are smeared by 0.1 eV, and their lifetimes, which would smooth peaks and dips, are left out.", "A reflectance is a flat surface's at normal incidence, and the colour is that of its mirror reflection in daylight. They and ε are means over polarisations. The film is free-standing and has that mean ε, and the sunlight is AM1.5G. The sphere is far smaller than the wavelength, and a value for a range is a mean over photon energy.", "r²SCAN puts the filled d bands of Ag and Au too high, so any transitions from them begin too low, in a true metal by some tenths of an eV.", "The lowest plasmon is taken as the first energy at which ε₁ rises through zero with an ε₂ under 2, or under 5 if that zero is sharp."], "structure": {"cell": {"a": 9.101, "b": 4.245, "c": 8.818, "beta": 105.33}, "sites": [["Ag", "2a", 0, 0, 0], ["Ag", "4i", 0.335, 0, 0.446], ["Au", "4i", 0.003, 0, 0.3356], ["Au", "4i", 0.3346, 0, 0.1105], ["In", "4i", 0.3306, 0, 0.7771]], "relaxed_in": "r²SCAN", "starting_structure": "a calculated one from the Alexandria database"}, "values": {"unscreened_plasma_energy_of_free_electrons_eV": 7.96, "least_unscreened_plasma_energy_over_polarisations_eV": 7.56, "polarisation_of_plasmon_and_onset": "in the direction in which the crystal conducts best", "lowest_plasmon_eV": null, "interband_onset_eV": null, "reflectance_percent": {"450 nm": 66, "550 nm": 75, "633 nm": 80, "650 nm": 80}, "permittivity_at_633_nm": {"ε1": -17, "ε2": 9.9}, "interband_ε2": {"0.5 eV": 85, "0.75 eV": 27, "1 eV": 15, "1.25 eV": 12, "1.5 eV": 12, "2 eV": 8.9, "3 eV": 5.8, "5 eV": 3.9}, "plasmonic_quality_−ε1/ε2_at_633_nm": 1.7, "colour_CIELAB": {"L*": 89, "a*": 0, "b*": 7, "C*": 7}, "sunlight_absorbed_by_an_opaque_piece_percent": 19, "daylight_through_a_10_nm_film_percent": 34, "width_of_hyperbolic_range_eV": 0.0, "absorption_of_a_small_sphere_in_water_um2_per_um3": {"400 to 700 nm": 22, "700 to 1350 nm": 2.0}, "mean_interband_ε2_from_800_to_2500_nm": 23}, "ground_state": {"method": "r²SCAN", "program": "dft", "energy_above_hull_meV_per_atom": 30, "magnetic_order": "none"}, "notes_on_the_results": {"notes": ["The free electrons' plasma energy is 7.96 eV (8.4 at 7° from a, 7.8 along b and 7.6 nearly perpendicular to the ab plane). The plasmon is given for light polarised in the direction in which the crystal conducts best. That polarisation's ε₁ first rises through zero at 8.49 eV, but with an ε₂ of 2.5 that is too damped to count as a plasmon. With such a loss a zero counts only if its width is under a fifth of its energy, and this one's width is more than that energy. That polarisation has no plasmon up to 22 eV.", "For light polarised in the direction in which the crystal conducts best, the ε₂ of the transitions between bands is already over 1 at 0.3 eV, the lowest energy that is looked at, so no onset is given.", "At 633 nm, depending on the polarisation, the reflectance runs from 76 to 84%, a contrast of 8 points.", "The absorption of a small sphere of it in water has no strong, clear peak between 0.5 and 5 eV, but rises to 97 μm² per μm³ by 5 eV. The sphere's plasmon needs ε₁ near −3.5 and a small ε₂."]}, "run_times": {"this_property": ["r²SCAN single point with independent-particle optics (9 atoms, 384 k-points, 192-point k-mesh for the optics, 131 bands, k·p interpolation between the k-points): 2.7 min on 4 vCPUs (AMD EPYC)."]}}